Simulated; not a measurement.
{"material": "NiSb₂ on 6H-SiC(0001)", "family": "contacts to silicon carbide", "design": {"semiconductor": "6H-SiC", "face": "(0001)", "contact": "NiSb2"}, "name": "NiSb₂ on 6H-SiC(0001)", "semiconductor": "6H-SiC", "semiconductor_face": "(0001)", "contact": "NiSb2", "contact_structure": "relaxed from COD 9012553", "contact_space_group": "Pnnm", "spin": "none, so any magnetic order is left out", "terminating_element": null, "segregated_element": null, "method": "Periodic cells of alternating semiconductor and contact, each with two interfaces and its own orientation of the contact, which takes the strain. The learned potential PET-MAD chose each cell's endings and arrangement. Our DFT code then relaxed all but the semiconductor's middle in r²SCAN (PAW, 480 eV). A barrier joins r²SCAN's Fermi level to the bulk's HSE06 band edges through the electrostatic potential in that middle, with spin–orbit coupling in the valence edge. It is the named face's, and the interface energy is the mean of that face's and the opposite one's. The interface energy is against the bulk semiconductor and the strained contact, whose strain energy is the learned potential's, at the chemical potentials given, which are in the middle of any range that is left free, and against the pure element for any added atoms. That with no reservoir has each cell at the potentials that favour it least, of those that the two crystals allow. A relaxation has settled once its forces are under 0.12 eV/Å and the next step promises under 0.03 eV, or once they are under 0.35 eV/Å and two steps have gained under 0.03 eV.", "check_against_measurements": {"summary": "This method failed its comparison with measurements on such contacts. Against 8 published barriers of cleanly laid or reacted contacts on bare 6H-SiC, it was 0.39 eV off (root mean square), and 0.18 eV too high on average. Seven more, on oxygen-covered 3C-SiC, were 0.71 eV too low. Over all 15, the difference between two contacts was 0.51 eV off, which is worse than the 0.41 eV of predicting none, and had the right sign in only 12 of 23 pairs that differ by 0.2 eV or more. Most compounds, and interface energies, are unchecked. The calculated gaps are 0.11 to 0.14 eV under the measured ones in Hara's thesis (Kyoto University). So these values are this method's, and aren't known to be a real contact's.", "properties": {}}, "notes": ["on this polar face the barrier is rough, as the potential's slope in the semiconductor's middle is followed in a straight line to the face", "every interface is clean and at 0 K; the search lets the outer 3 to 4 Å of each crystal mix, which for a reactive metal can take up most or all of the contact, as that may be only 11 Å thick", "the search is short and can miss the lowest arrangement, and the barriers have no image lowering or band bending", "the k-mesh is shifted to leave out the zone's centre, so states at a band's very edge aren't sampled; a negative barrier means that the Fermi level lies in the band, and its size is rough", "VASP supplied the band edges' small steps from the k-mesh to the true extrema, and the spin–orbit shift", "the search could add or remove outer atoms, so the element that meets the contact needn't be the one that usually ends this face"], "electron_barrier_eV": 1.08, "hole_barrier_eV": 1.83, "hse06_band_gap_eV": 2.91, "interface_energy_J_per_m2": 1.78, "interface_energy_with_no_reservoir_J_per_m2": 2.18, "values_are": "means over the cells", "cells_without_a_result": 0, "barrier_standard_error_eV": 0.21, "barrier_standard_error_is": "from these cells' scatter", "chemical_potentials_against_the_elements_eV": {"Si": -0.36, "C": -0.36, "Ni": -0.29, "Sb": -0.15}, "cells": [{"contact_face": "(001)", "contact_strains_percent": [2.6, -2.5], "area_angstrom2": 32.8, "formula": "C32Ni10Sb14Si34", "electron_barrier_eV": 1.29, "hole_barrier_eV": 1.62, "interface_energy_J_per_m2": 1.87, "rough_electron_barrier_at_the_opposite_face_eV": 2.07, "k_mesh": [6, 4, 1], "largest_force_eV_per_angstrom": 0.084, "relaxation_settled": true, "thickest_mixed_layer_angstrom": 0.2, "contact_atoms": 24, "contact_atoms_over_3.6_angstrom_from_the_semiconductors": 15, "structure_from_the_learned_potential": {"lattice_angstrom": [[0.0, 5.329, 0.0], [-6.153, 0.0, 0.0], [0.764, -1.34, 35.888]], "species": ["Sb", "Ni", "Sb", "Sb", "Sb", "Ni", "Si", "Ni", "Si", "Ni", "C", "C", "C", "C", "Si", "Si", "Si", "Si", "C", "C", "C", "C", "Si", "Si", "Si", "Si", "C", "C", "C", "C", "Si", "Si", "Si", "Si", "C", "C", "C", "C", "Si", "Si", "Si", "Si", "C", "C", "C", "C", "Si", "Si", "Si", "Si", "C", "C", "C", "C", "Si", "Si", "Si", "Si", "C", "C", "C", "C", "Si", "Si", "Si", "Si", "C", "C", "C", "C", "Si", "Si", "Si", "Si", "Ni", "Sb", "Sb", "Ni", "Ni", "Sb", "Sb", "Ni", "Sb", "Sb", "Sb", "Ni", "Sb", "Ni", "Sb", "Sb"], "cartesian_positions_angstrom": [[-1.474, 5.067, -13.389], [-5.372, 3.913, -13.367], [-3.163, 2.639, -13.314], [-4.362, -0.054, -11.404], [-0.439, 2.856, -11.372], [-2.163, 1.076, -11.228], [-1.208, 4.877, -9.75], [-5.768, 1.216, -9.765], [-3.527, 2.048, -9.662], [-5.046, 3.773, -9.591], [-1.541, 4.461, -7.922], [-3.096, 1.783, -7.853], [-6.142, 1.767, -7.863], [-4.614, 4.417, -7.783], [-1.525, 2.661, -7.319], [-3.093, 5.318, -7.28], [-6.133, 0.01, -7.242], [-4.637, 2.663, -7.193], [-3.07, 5.33, -5.356], [-4.617, 2.655, -5.303], [-0.008, -0.003, -5.329], [-1.538, 2.672, -5.379], [-4.614, 4.441, -4.728], [-0.008, 1.773, -4.726], [-1.539, 4.439, -4.732], [-3.07, 1.775, -4.731], [-4.615, 4.441, -2.831], [0.0, 1.776, -2.831], [-1.538, 4.441, -2.831], [-3.077, 1.776, -2.831], [0.0, 3.553, -2.204], [-1.538, 0.888, -2.204], [-3.077, 3.553, -2.204], [-4.615, 0.888, -2.204], [0.0, 3.553, -0.317], [-1.538, 0.888, -0.317], [-3.077, 3.553, -0.317], [-4.615, 0.888, -0.317], [-3.077, 5.329, 0.314], [-4.615, 2.664, 0.314], [0.0, 0.0, 0.314], [-1.538, 2.664, 0.314], [-3.077, 5.329, 2.206], [-4.615, 2.664, 2.206], [0.0, 0.0, 2.206], [-1.538, 2.664, 2.206], [0.0, 3.553, 2.831], [-1.538, 0.888, 2.831], [-3.077, 3.553, 2.831], [-4.615, 0.888, 2.831], [0.001, 3.552, 4.722], [-1.538, 0.885, 4.721], [-3.076, 3.554, 4.72], [-4.616, 0.893, 4.724], [-4.615, 4.444, 5.344], [-0.006, 1.776, 5.353], [-1.537, 4.436, 5.349], [-3.072, 1.778, 5.347], [-4.614, 4.446, 7.231], [-3.068, 1.78, 7.236], [-1.534, 4.437, 7.241], [-0.015, 1.778, 7.251], [-4.612, 2.66, 7.838], [-3.066, 5.333, 7.857], [-0.004, 5.324, 7.868], [-1.551, 2.678, 7.909], [-4.614, 2.654, 9.71], [-3.059, 5.33, 9.733], [-6.146, 5.324, 9.786], [-1.562, 2.692, 9.85], [-4.585, 4.415, 10.296], [-6.144, 1.8, 10.328], [-3.109, 1.75, 10.476], [-1.546, 4.497, 10.543], [-3.45, 1.477, 12.696], [-3.791, 4.047, 12.764], [-5.882, 1.302, 12.852], [-1.627, 5.136, 12.866], [-4.678, 2.614, 14.74], [-0.74, 3.76, 14.762], [-2.395, 1.424, 14.936], [-1.549, 5.235, 16.753], [-5.453, 1.088, 16.715], [-3.801, 4.048, 16.718], [-0.714, 3.746, 18.656], [-4.634, 2.566, 18.655], [-2.392, 1.404, 18.686], [-1.548, 5.233, 20.592], [-5.457, 1.072, 20.597], [-3.784, 4.046, 20.596]]}, "structure_relaxed_in_r2scan": {"lattice_angstrom": [[0.0, 5.329, 0.0], [-6.153, 0.0, 0.0], [0.775, -1.346, 35.856]], "species": ["Sb", "Ni", "Sb", "Sb", "Sb", "Ni", "Si", "Ni", "Si", "Ni", "C", "C", "C", "C", "Si", "Si", "Si", "Si", "C", "C", "C", "C", "Si", "Si", "Si", "Si", "C", "C", "C", "C", "Si", "Si", "Si", "Si", "C", "C", "C", "C", "Si", "Si", "Si", "Si", "C", "C", "C", "C", "Si", "Si", "Si", "Si", "C", "C", "C", "C", "Si", "Si", "Si", "Si", "C", "C", "C", "C", "Si", "Si", "Si", "Si", "C", "C", "C", "C", "Si", "Si", "Si", "Si", "Ni", "Sb", "Sb", "Ni", "Ni", "Sb", "Sb", "Ni", "Sb", "Sb", "Sb", "Ni", "Sb", "Ni", "Sb", "Sb"], "cartesian_positions_angstrom": [[-1.471, 5.073, -13.381], [-5.377, 3.913, -13.347], [-3.171, 2.674, -13.341], [-4.403, -0.052, -11.38], [-0.495, 2.852, -11.378], [-2.218, 1.066, -11.244], [-1.226, 4.895, -9.742], [-5.787, 1.238, -9.77], [-3.528, 2.028, -9.633], [-5.073, 3.744, -9.585], [-1.533, 4.461, -7.928], [-3.086, 1.783, -7.848], [-6.123, 1.769, -7.85], [-4.605, 4.416, -7.794], [-1.512, 2.663, -7.307], [-3.081, 5.32, -7.27], [-6.13, 0.015, -7.238], [-4.622, 2.66, -7.179], [-3.069, 5.33, -5.361], [-4.613, 2.661, -5.302], [-0.002, -0.004, -5.335], [-1.534, 2.672, -5.38], [-4.611, 4.444, -4.718], [-0.006, 1.775, -4.72], [-1.538, 4.438, -4.726], [-3.065, 1.775, -4.725], [-4.615, 4.441, -2.831], [0.0, 1.776, -2.831], [-1.538, 4.441, -2.831], [-3.077, 1.776, -2.831], [0.0, 3.553, -2.204], [-1.538, 0.888, -2.204], [-3.077, 3.553, -2.204], [-4.615, 0.888, -2.204], [0.0, 3.553, -0.317], [-1.538, 0.888, -0.317], [-3.077, 3.553, -0.317], [-4.615, 0.888, -0.317], [-3.077, 5.329, 0.314], [-4.615, 2.664, 0.314], [0.0, 0.0, 0.314], [-1.538, 2.664, 0.314], [-3.077, 5.329, 2.206], [-4.615, 2.664, 2.206], [0.0, 0.0, 2.206], [-1.538, 2.664, 2.206], [0.0, 3.553, 2.831], [-1.538, 0.888, 2.831], [-3.077, 3.553, 2.831], [-4.615, 0.888, 2.831], [-0.004, 3.549, 4.724], [-1.542, 0.882, 4.723], [-3.08, 3.551, 4.723], [-4.619, 0.889, 4.727], [-4.62, 4.441, 5.343], [-0.011, 1.773, 5.35], [-1.541, 4.435, 5.348], [-3.076, 1.776, 5.346], [-4.62, 4.436, 7.232], [-3.074, 1.773, 7.237], [-1.542, 4.433, 7.246], [-0.02, 1.769, 7.252], [-4.619, 2.651, 7.841], [-3.076, 5.328, 7.859], [-0.008, 5.316, 7.871], [-1.555, 2.671, 7.907], [-4.614, 2.646, 9.714], [-3.071, 5.326, 9.741], [-6.151, 5.321, 9.796], [-1.565, 2.681, 9.852], [-4.592, 4.404, 10.294], [-6.15, 1.799, 10.331], [-3.113, 1.742, 10.479], [-1.554, 4.482, 10.526], [-3.412, 1.504, 12.719], [-3.791, 4.064, 12.76], [-5.847, 1.298, 12.844], [-1.638, 5.174, 12.857], [-4.67, 2.63, 14.757], [-0.712, 3.793, 14.756], [-2.369, 1.494, 14.941], [-1.535, 5.261, 16.73], [-5.446, 1.106, 16.717], [-3.782, 4.081, 16.71], [-0.695, 3.76, 18.636], [-4.612, 2.586, 18.648], [-2.381, 1.421, 18.673], [-1.527, 5.241, 20.565], [-5.446, 1.08, 20.571], [-3.755, 4.056, 20.587]]}}, {"contact_face": "(010)", "contact_strains_percent": [6.0, 2.6], "area_angstrom2": 65.6, "formula": "C64Ni17Sb30Si72", "electron_barrier_eV": 0.86, "hole_barrier_eV": 2.05, "interface_energy_J_per_m2": 1.68, "rough_electron_barrier_at_the_opposite_face_eV": 1.3, "k_mesh": [6, 2, 1], "largest_force_eV_per_angstrom": 0.099, "relaxation_settled": true, "thickest_mixed_layer_angstrom": 0.0, "contact_atoms": 47, "contact_atoms_over_3.6_angstrom_from_the_semiconductors": 31, "structure_from_the_learned_potential": {"lattice_angstrom": [[0.0, 5.329, 0.0], [-12.307, 0.0, 0.0], [-2.021, 2.21, 37.944]], "species": ["Ni", "Ni", "Ni", "Sb", "Sb", "Sb", "Sb", "Sb", "Sb", "Ni", "Ni", "Ni", "Ni", "Ni", "Si", "Si", "Si", "Si", "Si", "Si", "Si", "Si", "C", "C", "C", "C", "C", "C", "C", "C", "Si", "Si", "Si", "Si", "Si", "Si", "Si", "Si", "C", "C", "C", "C", "C", "C", "C", "C", "Si", "Si", "Si", "Si", "Si", "Si", "Si", "Si", "C", "C", "C", "C", "C", "C", "C", "C", "Si", "Si", "Si", "Si", "Si", "Si", "Si", "Si", "C", "C", "C", "C", "C", "C", "C", "C", "Si", "Si", "Si", "Si", "Si", "Si", "Si", "Si", "C", "C", "C", "C", "C", "C", "C", "C", "Si", "Si", "Si", "Si", "Si", "Si", "Si", "Si", "C", "C", "C", "C", "C", "C", "C", "C", "Si", "Si", "Si", "Si", "Si", "Si", "Si", "Si", "C", "C", "C", "C", "C", "C", "C", "C", "Si", "Si", "Si", "Si", "Si", "Si", "Si", "Si", "C", "C", "C", "C", "C", "C", "C", "C", "Si", "Si", "Si", "Si", "Si", "Si", "Si", "Si", "Sb", "Ni", "Sb", "Sb", "Sb", "Sb", "Sb", "Ni", "Ni", "Sb", "Sb", "Sb", "Sb", "Sb", "Sb", "Ni", "Ni", "Ni", "Sb", "Sb", "Sb", "Sb", "Sb", "Sb", "Ni", "Ni", "Ni", "Sb", "Sb", "Sb", "Sb", "Sb", "Sb"], "cartesian_positions_angstrom": [[-4.604, 0.598, -14.411], [-0.505, 0.576, -14.226], [-8.683, 0.579, -14.122], [-6.568, 4.525, -13.41], [-2.599, 4.51, -13.439], [-10.808, 4.44, -13.253], [-4.557, 1.966, -12.356], [-0.723, 1.98, -12.107], [-8.501, 2.088, -12.04], [-9.149, 4.912, -11.137], [-10.774, 2.886, -11.093], [-6.393, 3.326, -11.105], [-2.889, 0.364, -11.077], [-2.683, 3.256, -11.094], [-4.527, 4.33, -9.924], [-9.65, 1.368, -9.78], [-7.331, 4.852, -9.776], [-1.346, 4.597, -9.772], [-12.049, 1.46, -9.724], [-11.001, 4.562, -9.698], [-6.004, 1.618, -9.644], [-3.548, 1.795, -9.6], [-4.6, 4.436, -7.94], [-9.248, 1.74, -7.942], [-7.655, 4.467, -7.909], [-0.012, 1.765, -7.875], [-1.523, 4.458, -7.882], [-10.78, 4.426, -7.828], [-3.106, 1.781, -7.8], [-6.155, 1.797, -7.781], [-7.708, 2.675, -7.303], [-1.548, 2.668, -7.27], [-3.08, 5.321, -7.25], [-9.212, 5.309, -7.249], [-10.771, 2.65, -7.246], [-6.128, 0.004, -7.224], [-4.633, 2.693, -7.191], [-0.003, 5.322, -7.189], [-9.225, -0.002, -5.355], [-10.768, 2.656, -5.354], [-6.144, 5.323, -5.338], [-7.712, 2.669, -5.379], [-3.078, 5.321, -5.351], [-4.619, 2.678, -5.316], [-0.002, -0.0, -5.321], [-1.535, 2.665, -5.364], [-10.762, 4.437, -4.716], [-0.002, 1.779, -4.713], [-7.69, 4.436, -4.723], [-9.229, 1.774, -4.723], [-4.612, 4.445, -4.701], [-6.165, 1.781, -4.724], [-1.542, 4.436, -4.713], [-3.076, 1.776, -4.721], [-10.768, 4.441, -2.831], [0.0, 1.776, -2.831], [-7.692, 4.441, -2.831], [-9.23, 1.776, -2.831], [-4.615, 4.441, -2.831], [-6.153, 1.776, -2.831], [-1.538, 4.441, -2.831], [-3.077, 1.776, -2.831], [0.0, 3.553, -2.204], [-1.538, 0.888, -2.204], [-9.23, 3.553, -2.204], [-10.768, 0.888, -2.204], [-6.153, 3.553, -2.204], [-7.692, 0.888, -2.204], [-3.077, 3.553, -2.204], [-4.615, 0.888, -2.204], [0.0, 3.553, -0.317], [-1.538, 0.888, -0.317], [-9.23, 3.553, -0.317], [-10.768, 0.888, -0.317], [-6.153, 3.553, -0.317], [-7.692, 0.888, -0.317], [-3.077, 3.553, -0.317], [-4.615, 0.888, -0.317], [-9.23, 0.0, 0.314], [-10.768, 2.664, 0.314], [-6.153, 5.329, 0.314], [-7.692, 2.664, 0.314], [-3.077, 5.329, 0.314], [-4.615, 2.664, 0.314], [0.0, 0.0, 0.314], [-1.538, 2.664, 0.314], [-9.23, 0.0, 2.206], [-10.768, 2.664, 2.206], [-6.153, 5.329, 2.206], [-7.692, 2.664, 2.206], [-3.077, 5.329, 2.206], [-4.615, 2.664, 2.206], [0.0, 0.0, 2.206], [-1.538, 2.664, 2.206], [0.0, 3.553, 2.831], [-1.538, 0.888, 2.831], [-9.23, 3.553, 2.831], [-10.768, 0.888, 2.831], [-6.153, 3.553, 2.831], [-7.692, 0.888, 2.831], [-3.077, 3.553, 2.831], [-4.615, 0.888, 2.831], [0.002, 3.551, 4.732], [-1.534, 0.888, 4.725], [-9.232, 3.551, 4.732], [-10.768, 0.886, 4.734], [-6.156, 3.556, 4.718], [-7.696, 0.888, 4.725], [-3.073, 3.556, 4.719], [-4.615, 0.895, 4.712], [-10.768, 4.439, 5.357], [0.0, 1.774, 5.356], [-7.693, 4.441, 5.348], [-9.231, 1.774, 5.356], [-4.615, 4.448, 5.327], [-6.156, 1.778, 5.334], [-1.537, 4.441, 5.349], [-3.075, 1.778, 5.334], [-4.615, 4.454, 7.205], [-6.153, 1.779, 7.221], [-3.077, 1.779, 7.221], [-7.692, 4.441, 7.25], [-1.539, 4.441, 7.251], [-12.308, 1.773, 7.268], [-9.229, 1.773, 7.267], [-10.769, 4.438, 7.268], [-4.615, 2.684, 7.817], [-3.089, 5.334, 7.851], [-6.141, 5.333, 7.85], [-1.555, 2.663, 7.865], [-7.675, 2.663, 7.864], [-12.311, 5.322, 7.884], [-10.769, 2.663, 7.884], [-9.226, 5.322, 7.883], [-4.617, 2.699, 9.678], [-3.099, 5.331, 9.746], [-6.133, 5.33, 9.744], [-1.57, 2.66, 9.784], [-7.662, 2.661, 9.782], [-10.77, 2.658, 9.818], [-0.008, 5.317, 9.822], [-9.227, 5.317, 9.821], [-3.148, 1.768, 10.375], [-6.084, 1.765, 10.374], [-1.585, 4.449, 10.393], [-7.648, 4.449, 10.387], [-0.032, 1.775, 10.377], [-9.2, 1.775, 10.374], [-4.616, 4.428, 10.463], [-10.77, 4.437, 10.448], [-4.622, 1.618, 12.676], [-4.613, 4.293, 12.793], [-0.364, 2.057, 12.937], [-2.121, 4.337, 12.961], [-8.871, 2.064, 12.931], [-7.105, 4.333, 12.951], [-10.768, 4.301, 13.145], [-0.485, 0.202, 14.527], [-8.736, 0.206, 14.508], [-10.759, 1.271, 15.677], [-2.6, 1.306, 15.58], [-6.588, 1.288, 15.539], [-0.485, 4.233, 16.714], [-4.616, 4.445, 16.25], [-8.701, 4.236, 16.687], [-2.468, 2.766, 17.584], [-6.67, 2.789, 17.518], [-10.743, 2.794, 17.61], [-0.478, 1.298, 18.429], [-4.576, 1.396, 18.283], [-8.677, 1.318, 18.371], [-2.525, 4.007, 19.79], [-6.609, 4.018, 19.724], [-10.738, 3.994, 19.859], [-0.467, 0.116, 20.691], [-4.566, 0.148, 20.553], [-8.688, 0.131, 20.607], [-2.517, 1.607, 21.451], [-6.622, 1.592, 21.341], [-10.735, 1.588, 21.527], [-0.449, 4.241, 22.953], [-4.549, 4.232, 22.773], [-8.697, 4.288, 22.845]]}, "structure_relaxed_in_r2scan": {"lattice_angstrom": [[0.0, 5.329, 0.0], [-12.307, 0.0, 0.0], [-2.013, 2.215, 37.947]], "species": ["Ni", "Ni", "Ni", "Sb", "Sb", "Sb", "Sb", "Sb", "Sb", "Ni", "Ni", "Ni", "Ni", "Ni", "Si", "Si", "Si", "Si", "Si", "Si", "Si", "Si", "C", "C", "C", "C", "C", "C", "C", "C", "Si", "Si", "Si", "Si", "Si", "Si", "Si", "Si", "C", "C", "C", "C", "C", "C", "C", "C", "Si", "Si", "Si", "Si", "Si", "Si", "Si", "Si", "C", "C", "C", "C", "C", "C", "C", "C", "Si", "Si", "Si", "Si", "Si", "Si", "Si", "Si", "C", "C", "C", "C", "C", "C", "C", "C", "Si", "Si", "Si", "Si", "Si", "Si", "Si", "Si", "C", "C", "C", "C", "C", "C", "C", "C", "Si", "Si", "Si", "Si", "Si", "Si", "Si", "Si", "C", "C", "C", "C", "C", "C", "C", "C", "Si", "Si", "Si", "Si", "Si", "Si", "Si", "Si", "C", "C", "C", "C", "C", "C", "C", "C", "Si", "Si", "Si", "Si", "Si", "Si", "Si", "Si", "C", "C", "C", "C", "C", "C", "C", "C", "Si", "Si", "Si", "Si", "Si", "Si", "Si", "Si", "Sb", "Ni", "Sb", "Sb", "Sb", "Sb", "Sb", "Ni", "Ni", "Sb", "Sb", "Sb", "Sb", "Sb", "Sb", "Ni", "Ni", "Ni", "Sb", "Sb", "Sb", "Sb", "Sb", "Sb", "Ni", "Ni", "Ni", "Sb", "Sb", "Sb", "Sb", "Sb", "Sb"], "cartesian_positions_angstrom": [[-4.606, 0.599, -14.405], [-0.508, 0.563, -14.209], [-8.692, 0.571, -14.114], [-6.55, 4.511, -13.422], [-2.632, 4.504, -13.425], [-10.822, 4.424, -13.234], [-4.577, 1.973, -12.37], [-0.739, 1.96, -12.122], [-8.527, 2.066, -12.055], [-9.093, 4.929, -11.118], [-10.818, 2.889, -11.071], [-6.432, 3.3, -11.122], [-2.903, 0.378, -11.071], [-2.692, 3.25, -11.109], [-4.527, 4.284, -9.924], [-9.653, 1.385, -9.781], [-7.29, 4.835, -9.764], [-1.337, 4.595, -9.788], [-12.06, 1.44, -9.727], [-10.951, 4.574, -9.691], [-6.011, 1.638, -9.641], [-3.577, 1.814, -9.599], [-4.599, 4.435, -7.932], [-9.249, 1.747, -7.94], [-7.651, 4.471, -7.901], [-0.011, 1.76, -7.877], [-1.516, 4.462, -7.886], [-10.768, 4.431, -7.818], [-3.107, 1.785, -7.8], [-6.154, 1.798, -7.769], [-7.703, 2.678, -7.305], [-1.548, 2.672, -7.284], [-3.076, 5.323, -7.26], [-9.206, 5.317, -7.249], [-10.773, 2.654, -7.253], [-6.126, 0.007, -7.22], [-4.63, 2.695, -7.184], [0.002, 5.321, -7.192], [-9.22, 0.001, -5.35], [-10.769, 2.657, -5.352], [-6.141, 5.324, -5.329], [-7.712, 2.67, -5.373], [-3.079, 5.322, -5.35], [-4.617, 2.68, -5.307], [-0.0, 0.002, -5.319], [-1.533, 2.668, -5.365], [-10.761, 4.439, -4.724], [-0.003, 1.781, -4.721], [-7.689, 4.436, -4.726], [-9.23, 1.777, -4.727], [-4.61, 4.446, -4.705], [-6.163, 1.782, -4.729], [-1.543, 4.437, -4.721], [-3.074, 1.777, -4.728], [-10.768, 4.441, -2.831], [0.0, 1.776, -2.831], [-7.692, 4.441, -2.831], [-9.23, 1.776, -2.831], [-4.615, 4.441, -2.831], [-6.153, 1.776, -2.831], [-1.538, 4.441, -2.831], [-3.077, 1.776, -2.831], [0.0, 3.553, -2.204], [-1.538, 0.888, -2.204], [-9.23, 3.553, -2.204], [-10.768, 0.888, -2.204], [-6.153, 3.553, -2.204], [-7.692, 0.888, -2.204], [-3.077, 3.553, -2.204], [-4.615, 0.888, -2.204], [0.0, 3.553, -0.317], [-1.538, 0.888, -0.317], [-9.23, 3.553, -0.317], [-10.768, 0.888, -0.317], [-6.153, 3.553, -0.317], [-7.692, 0.888, -0.317], [-3.077, 3.553, -0.317], [-4.615, 0.888, -0.317], [-9.23, 0.0, 0.314], [-10.768, 2.664, 0.314], [-6.153, 5.329, 0.314], [-7.692, 2.664, 0.314], [-3.077, 5.329, 0.314], [-4.615, 2.664, 0.314], [0.0, 0.0, 0.314], [-1.538, 2.664, 0.314], [-9.23, 0.0, 2.206], [-10.768, 2.664, 2.206], [-6.153, 5.329, 2.206], [-7.692, 2.664, 2.206], [-3.077, 5.329, 2.206], [-4.615, 2.664, 2.206], [0.0, 0.0, 2.206], [-1.538, 2.664, 2.206], [0.0, 3.553, 2.831], [-1.538, 0.888, 2.831], [-9.23, 3.553, 2.831], [-10.768, 0.888, 2.831], [-6.153, 3.553, 2.831], [-7.692, 0.888, 2.831], [-3.077, 3.553, 2.831], [-4.615, 0.888, 2.831], [0.001, 3.55, 4.727], [-1.534, 0.888, 4.72], [-9.232, 3.549, 4.727], [-10.768, 0.886, 4.731], [-6.156, 3.555, 4.714], [-7.696, 0.887, 4.72], [-3.074, 3.555, 4.714], [-4.615, 0.894, 4.708], [-10.768, 4.437, 5.357], [-0.0, 1.774, 5.358], [-7.693, 4.44, 5.35], [-9.23, 1.774, 5.358], [-4.615, 4.449, 5.328], [-6.156, 1.777, 5.336], [-1.537, 4.441, 5.35], [-3.074, 1.778, 5.336], [-4.615, 4.451, 7.196], [-6.152, 1.776, 7.214], [-3.078, 1.776, 7.215], [-7.69, 4.439, 7.242], [-1.54, 4.44, 7.242], [-12.31, 1.773, 7.262], [-9.227, 1.772, 7.262], [-10.769, 4.437, 7.258], [-4.615, 2.684, 7.823], [-3.091, 5.33, 7.858], [-6.139, 5.33, 7.858], [-1.559, 2.662, 7.874], [-7.671, 2.662, 7.873], [-12.312, 5.319, 7.887], [-10.769, 2.661, 7.889], [-9.224, 5.318, 7.886], [-4.615, 2.691, 9.672], [-3.1, 5.32, 9.74], [-6.129, 5.321, 9.74], [-1.578, 2.656, 9.786], [-7.654, 2.655, 9.784], [-10.77, 2.655, 9.809], [-0.009, 5.31, 9.808], [-9.221, 5.31, 9.808], [-3.16, 1.754, 10.38], [-6.071, 1.755, 10.381], [-1.59, 4.446, 10.399], [-7.64, 4.445, 10.397], [-0.035, 1.768, 10.374], [-9.198, 1.769, 10.371], [-4.615, 4.412, 10.473], [-10.769, 4.437, 10.448], [-4.611, 1.596, 12.681], [-4.612, 4.282, 12.793], [-0.339, 2.054, 12.93], [-2.118, 4.321, 12.973], [-8.898, 2.06, 12.923], [-7.107, 4.31, 12.967], [-10.766, 4.332, 13.136], [-0.456, 0.206, 14.524], [-8.753, 0.211, 14.505], [-10.751, 1.253, 15.723], [-2.575, 1.294, 15.595], [-6.616, 1.305, 15.551], [-0.491, 4.237, 16.724], [-4.633, 4.498, 16.143], [-8.708, 4.248, 16.7], [-2.461, 2.768, 17.578], [-6.677, 2.81, 17.513], [-10.745, 2.815, 17.605], [-0.464, 1.316, 18.46], [-4.581, 1.458, 18.311], [-8.686, 1.344, 18.405], [-2.52, 4.011, 19.779], [-6.616, 4.046, 19.712], [-10.747, 3.997, 19.853], [-0.471, 0.109, 20.696], [-4.566, 0.162, 20.543], [-8.694, 0.131, 20.613], [-2.514, 1.607, 21.46], [-6.627, 1.601, 21.34], [-10.741, 1.578, 21.539], [-0.458, 4.222, 22.95], [-4.544, 4.224, 22.752], [-8.692, 4.272, 22.839]]}}], "notes_on_the_results": {"notes": ["the search could add or remove atoms at the chemical potentials given, as if from a reservoir, and the interface energy includes what that gained; had the two crystals been their only source, with pure elements left over, the same cells would give 2.18 J/m², or less if those elements reacted in turn"]}, "run_times": ["structure search with the learned potential PET-MAD, 2 runs (90 to 183 atoms): 463 to 846 s each on 16 vCPUs (AMD EPYC).", "r²SCAN relaxation in our DFT code, 2 runs (90 to 183 atoms): 68 to 431 s each on 16 vCPUs (Intel Xeon).", "r²SCAN single point in our DFT code (90 atoms): 302 s on 16 vCPUs (Intel Xeon).", "r²SCAN single point in our DFT code (183 atoms): 162 s on 16 vCPUs (Intel Xeon)."]}